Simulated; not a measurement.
{"formula": "CsPa(AsO4)2", "space_group": "P-3m1", "property": "band gap", "method": {"name": "HSE06, without phonons or spin–orbit coupling, but for the values that name the coupling", "program": "dft", "known_error": "In our three tests on gaps that end in an empty f level, HSE06 without spin–orbit coupling lay 0 to 1.1 eV above the measured optical gap."}, "notes": ["The change that spin–orbit coupling makes to the gap is from HSE06 made self-consistent with it.", "The remaining notes are on the crystal's structure and ground state.", "Few compounds of Pa have been made, so a missing competing phase is likelier than usual."], "structure": {"cell": {"a": 5.707, "c": 8.817}, "sites": [["Cs", "1a", 0, 0, 0], ["Pa", "1b", 0, 0, 0.5], ["As", "2d", "1/3", "2/3", 0.2763], ["O", "2d", "1/3", "2/3", 0.0919], ["O", "6i", 0.1751, 0.8249, 0.3546]], "relaxed_in": "r²SCAN", "starting_structure": "a calculated one from the Alexandria database"}, "values": {"band_gap_eV": 4.71, "gap_type": "direct", "valence_top_at": "Γ", "conduction_bottom_at": "Γ", "least_direct_gap_eV": 4.71, "band_gap_with_spin_orbit_eV": 4.57, "least_direct_gap_with_spin_orbit_eV": 4.57}, "ground_state": {"method": "r²SCAN", "program": "dft", "energy_above_hull_meV_per_atom": 0, "band_gap_eV": 3.11, "band_gap_with_spin_orbit_eV": 2.97, "magnetic_order": "none"}, "notes_on_the_results": {"notes": ["The conduction bands are as low at A, to within 0.01 eV."]}, "run_times": {"this_property": ["HSE06 single point with band energies (12 atoms, 36 k-points, bands at 3 k-points): 41 s on 16 vCPUs (AMD EPYC).", "HSE06 single point (12 atoms, 18 k-points): 12 s on 16 vCPUs (Intel Xeon).", "HSE06+SOC single point (12 atoms, 18 k-points): 61 s on 16 vCPUs (AMD EPYC).", "Together these used 30 vCPU-minutes."]}}